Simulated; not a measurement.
{"conductor": "CoSi (B20)", "space_group": "P2_13 (198)", "shape": "a free-standing (100) film with both faces ending in Co and Si that, as cut, lies 0.87 Å above the next layer, of Co and Si", "atoms_in_the_bare_cut's_repeat": "Co6Si6", "cover_on_the_upper_face": "F", "nominal_thickness_nm_at_r²SCAN's_lattice": 0.66, "series": ["The (100) films of CoSi (B20) with both faces ending in Co and Si that, as cut, lies 0.87 Å above the next layer, of Co and Si, with F on the upper face", "Covers on the 0.66 nm (100) film of CoSi (B20) with both faces ending in Co and Si that, as cut, lies 0.87 Å above the next layer, of Co and Si"], "about": "The ballistic conductance counts the channels that are open along the current, with the atoms at rest. It's the most that this perfect periodic structure could pass, with ideal contacts, and isn't a resistivity: a real line conducts far less once it's longer than a mean free path, and roughness can scatter its surface's states most.", "method": "Plane-wave PAW DFT in VASP, in r²SCAN, PBEsol and RPBE, at 450 eV, with the datasets F, Si and Co, about 13 Å of vacuum and no dipole correction. The structure is r²SCAN's, and in PBEsol and RPBE it's scaled evenly to that method's own bulk volume, without being relaxed again. The self-consistent run, which gives the work function, has a Gaussian smearing of 0.06 eV, and k-points that span 60 Å or more. In its fixed potential we took the bands and their slopes at 392 k-points in r²SCAN. Our own script then continued each level linearly across its cell of that mesh, found the chemical potential at 300 K, and averaged the number of open channels over the electrons' energies. The bulk's values are calculated likewise, along the same direction. The nominal thickness is that of a layer that holds the conductor's atoms at the bulk's mean volume for an atom. The adsorption energy is over the bare film and half of a molecule of F2, at 0 K and with no zero-point energy, so a negative one binds. 1 fΩ m² is 10⁻¹⁵ Ω m², and one quantum is 77.5 µS.", "structure_found_by": "It's a flat cut through the crystal. It keeps r²SCAN's bulk lattice along its plane, in the shortest repeat. PBEsol relaxed all its atoms, both as cut and from a shaken start with no symmetry. The shaken one ended no lower, to within 5 meV, so r²SCAN then relaxed the other. Longer repeats and other packings weren't searched, so it needn't be the lowest form, and a real film might reconstruct or break up. One F atom in each repeat was then set on the upper face at 6 places in turn, and the whole film was shaken and relaxed in PBEsol. Those ended up to 1.01 eV apart, and r²SCAN relaxed the lowest, in any symmetry that it nearly had and that cost it no energy. Other coverages, other orders and starts beneath the face weren't tried. The cover has one atom in each repeat of the bare film, or 5.2 per nm². It's perfectly ordered, so it changes the bands but scatters nothing. Its atoms lie 4.4 Å apart, in rows that are 4.4 Å apart and run at 0° to [010] and 90° to [001]. r²SCAN's relaxation has 0.1 eV of smearing, and k-points that span 40 Å or more. With those it also tried a start with parallel moments and one with mixed signs. The cell is 0.150 eV lower with moments, so it was relaxed again with them, and the other methods start from those. Each method's final run also started from larger moments, whose state is taken, with no further relaxation, if it's over 3 meV lower. Another magnetic order may be lower still. The bare film, with which it's compared, is magnetic.", "tests": "Our sums gave free electrons' exact conductance within 1% in one, two and three dimensions, but they can miscount at a node or a small gap, usually upwards, unless the mesh there is very fine. Several metals' bulk conductances are within about 1% of those that a second code, our DFT code, gave by another method, and CoSi's and CuAl2's within 3%. A finer mesh moved most tested bulks' by at most about 1%. In seven films, of Cu, Ru, Mo, NiAl, MoP, CoSi and NbAs, a cutoff of 600 eV, 5 Å more vacuum, denser k-points or a finer mesh for the bands moved r²SCAN's conductance by at most 1.1%, its excess energy by 0.4% and its work function by 0.03 eV (0.7%). ", "lab_check": "The conductance hasn't been checked against measurements. The work functions missed our check, on 24 clean faces of ten elements, in films of 1.5 nm or more, against Derry, Kern and Worth's recommended values (as arXiv:1902.07811 quotes them). On average r²SCAN's were 0.28 eV (5.9%) off, PBEsol's 0.20 eV (4.2%) and RPBE's 0.41 eV (8.7%), mostly too low, where our mark was 5%. Their changes between faces were 38 to 43% off, against a mark of 35%, though about 89% had the right sign.", "doubts": ["Some of these results are doubtful; see the notes after them."], "results": {"r²SCAN": {"ballistic_conductance_along": {"[010]": {"in_quanta_of_2e2_over_h_per_nm_of_width": 2.75, "per_area_of_the_cross_section_per_fOhm_m2": 0.324, "the_bulk's_per_fOhm_m2": 0.0657, "over_the_bulk's": 4.94, "over_the_bare_film's": 0.798, "quanta_with_the_chemical_potential_shifted_by_eV": {"-0.2": 3.07, "-0.1": 2.72, "+0.1": 2.14, "+0.2": 1.52}, "percent_in_the_up_spin": 74, "conductivity_over_the_bulk's_if_all_states_had_one_lifetime": 7.4}, "[001]": {"in_quanta_of_2e2_over_h_per_nm_of_width": 2.24, "per_area_of_the_cross_section_per_fOhm_m2": 0.264, "the_bulk's_per_fOhm_m2": 0.0657, "over_the_bulk's": 4.02, "over_the_bare_film's": 0.699, "quanta_with_the_chemical_potential_shifted_by_eV": {"-0.2": 2.3, "-0.1": 2.09, "+0.1": 1.56, "+0.2": 1.2}, "percent_in_the_up_spin": 75, "conductivity_over_the_bulk's_if_all_states_had_one_lifetime": 4.89}}, "density_of_states_at_the_chemical_potential_per_eV_and_atom_of_the_conductor": 0.396, "the_bulk's_density_of_states": 0.141, "mean_of_the_two_faces'_work_functions_eV": 5.33, "adsorption_energy_eV_per_atom": -3.87, "moments_in_the_atoms'_spheres_muB": {"least": -0.69, "most": 0.85, "sum": 1.65}}, "PBEsol": {"lengths_scaled_by": 1.0007, "ballistic_conductance_along": {"[010]": {"in_quanta_of_2e2_over_h_per_nm_of_width": 2.5, "per_area_of_the_cross_section_per_fOhm_m2": 0.294, "the_bulk's_per_fOhm_m2": 0.0757, "over_the_bulk's": 3.89, "over_the_bare_film's": 0.731, "quanta_with_the_chemical_potential_shifted_by_eV": {"-0.2": 2.02, "-0.1": 2.0, "+0.1": 3.69, "+0.2": 3.94}, "percent_in_the_up_spin": 77, "conductivity_over_the_bulk's_if_all_states_had_one_lifetime": 3.75}, "[001]": {"in_quanta_of_2e2_over_h_per_nm_of_width": 2.2, "per_area_of_the_cross_section_per_fOhm_m2": 0.259, "the_bulk's_per_fOhm_m2": 0.0757, "over_the_bulk's": 3.43, "over_the_bare_film's": 0.641, "quanta_with_the_chemical_potential_shifted_by_eV": {"-0.2": 1.55, "-0.1": 1.72, "+0.1": 3.24, "+0.2": 3.09}, "percent_in_the_up_spin": 70, "conductivity_over_the_bulk's_if_all_states_had_one_lifetime": 2.88}}, "density_of_states_at_the_chemical_potential_per_eV_and_atom_of_the_conductor": 0.531, "the_bulk's_density_of_states": 0.159, "mean_of_the_two_faces'_work_functions_eV": 5.32, "adsorption_energy_eV_per_atom": -3.79, "moments_in_the_atoms'_spheres_muB": {"least": -0.03, "most": 0.22, "sum": 0.84}}, "RPBE": {"lengths_scaled_by": 1.0161, "ballistic_conductance_along": {"[010]": {"in_quanta_of_2e2_over_h_per_nm_of_width": 2.27, "per_area_of_the_cross_section_per_fOhm_m2": 0.263, "the_bulk's_per_fOhm_m2": 0.0754, "over_the_bulk's": 3.5, "over_the_bare_film's": 0.917, "quanta_with_the_chemical_potential_shifted_by_eV": {"-0.2": 3.04, "-0.1": 2.42, "+0.1": 2.94, "+0.2": 3.48}, "percent_in_the_up_spin": 90, "conductivity_over_the_bulk's_if_all_states_had_one_lifetime": 3.83}, "[001]": {"in_quanta_of_2e2_over_h_per_nm_of_width": 1.86, "per_area_of_the_cross_section_per_fOhm_m2": 0.216, "the_bulk's_per_fOhm_m2": 0.0754, "over_the_bulk's": 2.86, "over_the_bare_film's": 0.839, "quanta_with_the_chemical_potential_shifted_by_eV": {"-0.2": 2.23, "-0.1": 1.7, "+0.1": 2.62, "+0.2": 2.99}, "percent_in_the_up_spin": 87, "conductivity_over_the_bulk's_if_all_states_had_one_lifetime": 2.66}}, "density_of_states_at_the_chemical_potential_per_eV_and_atom_of_the_conductor": 0.437, "the_bulk's_density_of_states": 0.172, "mean_of_the_two_faces'_work_functions_eV": 5.18, "adsorption_energy_eV_per_atom": -3.59, "moments_in_the_atoms'_spheres_muB": {"least": -0.12, "most": 0.31, "sum": 1.02}}, "PBEsol+SOC": {"no_result": "It's magnetic in PBEsol, and we added spin–orbit coupling only where there are no moments."}}, "agreement_on_the_conductance_per_area": {"[010]": {"range_across_methods_as_percent_of_their_mean": 21, "it_is": "above the bulk's in every method"}, "[001]": {"range_across_methods_as_percent_of_their_mean": 20, "it_is": "above the bulk's in every method"}}, "inside_the_film": {"about": "In r²SCAN. The shares of the conductance along [010] weigh each state by its projections on the atoms' spheres, which favour d orbitals.", "layers": 12, "spacings_of_the_top_layers_in_the_bulk_and_here_A": [[0.047, -0.289], [0.821, 0.784], [0.047, 0.246]], "the_cover": {"atoms_per_nm2": 5.2, "height_over_the_conductor's_highest_atom_A": 1.59, "bonds_within_1.25_times_its_shortest_A": {"Si": [1.63]}, "percent_of_the_conductance": 0.3}, "percent_of_the_conductance_by_layer_from_the_top": [["Co", 20.8], ["Si", 0.7], ["Si", 2.1], ["Co", 13.5], ["Co", 11.2], ["Si", 1.0], ["Si", 1.1], ["Co", 10.4], ["Co", 19.0], ["Si", 3.3], ["Si", 2.2], ["Co", 14.5]]}, "structure_in_r²SCAN": {"repeat_A": [[4.3833, 0.0, 0.0], [0.0, 4.3833, 0.0]], "currents'_directions": {"[010]": [1.0, 0.0, 0.0], "[001]": [0.0, 1.0, 0.0]}, "atoms_A": [["Co", 4.935, 5.061, 7.495], ["Si", 5.764, 2.874, 7.471], ["Si", 7.133, 5.129, 8.104], ["Co", 3.609, 2.893, 8.336], ["Co", 5.869, 3.83, 9.615], ["Si", 4.957, 5.982, 9.651], ["Si", 3.608, 3.792, 10.434], ["Co", 7.077, 6.007, 10.492], ["Co", 4.955, 5.094, 11.736], ["Si", 5.837, 2.973, 11.983], ["Si", 7.216, 5.023, 12.766], ["Co", 3.664, 2.852, 12.477], ["F", 2.544, 0.82, 14.358]], "their_moments_muB": [0.85, -0.04, -0.01, 0.25, 0.55, -0.02, -0.01, 0.42, 0.31, 0.01, 0.01, -0.68, 0.01]}, "notes_on_the_results": {"doubts": ["It has moments in r²SCAN, unlike the bulk in these runs. r²SCAN tends to overestimate a metal's moments, so they may be too large or spurious.", "The methods differ by over half on the largest moment, which is part of their spread.", "Of the bare film. In RPBE the conductance changes by over half within 0.1 eV of the chemical potential, so a small error in the levels would move it much."]}, "run_times": ["r²SCAN relaxation of a bulk crystal, in VASP, 2 runs (8 atoms): 38 to 70 s each on 16 vCPUs (AMD EPYC).", "r²SCAN bands of a bulk crystal, in VASP (8 atoms): 986 s on 32 vCPUs (Intel Xeon).", "PBEsol relaxation of a bulk crystal, in VASP, 2 runs (8 atoms): 15 to 37 s each on 16 vCPUs (AMD EPYC).", "PBEsol bands of a bulk crystal, in VASP (8 atoms): 560 s on 32 vCPUs (AMD EPYC).", "RPBE relaxation of a bulk crystal, in VASP, 2 runs (8 atoms): 25 to 71 s each on 16 vCPUs (AMD EPYC).", "RPBE bands of a bulk crystal, in VASP (8 atoms): 476 s on 32 vCPUs (Intel Xeon).", "PBEsol bands with spin–orbit coupling of a bulk crystal, in VASP (8 atoms): 2,521 s on 32 vCPUs (AMD EPYC).", "PBEsol relaxation of a film, in VASP, 9 runs (12 to 13 atoms): 93 to 1,617 s each on 16 vCPUs (AMD EPYC, Intel Xeon).", "r²SCAN relaxation of a film, in VASP, 4 runs (12 to 13 atoms): 258 to 1,656 s each on 16 vCPUs (AMD EPYC).", "r²SCAN single point of a film, in VASP, 7 runs (12 to 13 atoms): 595 to 2,041 s each on 16 vCPUs (AMD EPYC, Intel Xeon).", "r²SCAN bands of a film, in VASP, 2 runs (12 to 13 atoms): 2,216 to 4,002 s each on 16 vCPUs (AMD EPYC).", "r²SCAN single point of a bulk crystal, in VASP (8 atoms): 175 s on 16 vCPUs (AMD EPYC).", "PBEsol bands of a film, in VASP, 2 runs (12 to 13 atoms): 984 to 2,995 s each on 16 vCPUs (AMD EPYC).", "PBEsol single point of a film, in VASP, 3 runs (12 to 13 atoms): 279 to 670 s each on 16 vCPUs (AMD EPYC, Intel Xeon).", "PBEsol single point of a bulk crystal, in VASP (8 atoms): 135 s on 16 vCPUs (Intel Xeon).", "RPBE bands of a film, in VASP, 2 runs (12 to 13 atoms): 1,330 to 2,287 s each on 16 vCPUs (AMD EPYC).", "RPBE single point of a film, in VASP, 3 runs (12 to 13 atoms): 290 to 894 s each on 16 vCPUs (AMD EPYC).", "RPBE single point of a bulk crystal, in VASP (8 atoms): 84 s on 16 vCPUs (AMD EPYC).", "PBEsol relaxation of a film, in VASP, which ended unfinished, 2 runs (13 atoms): 1,427 to 1,617 s each on 16 vCPUs (AMD EPYC).", "r²SCAN relaxation of a film, in VASP, which ended unfinished, 2 runs (13 atoms): 2,454 to 2,808 s each on 16 vCPUs (AMD EPYC, Intel Xeon).", "r²SCAN relaxation of a molecule, in VASP, 2 runs (2 atoms): 22 to 31 s each on 16 vCPUs (AMD EPYC).", "r²SCAN single point of a molecule, in VASP (2 atoms): 42 s on 16 vCPUs (AMD EPYC).", "PBEsol relaxation of a molecule, in VASP, 2 runs (2 atoms): 6 to 47 s each on 16 vCPUs (AMD EPYC).", "PBEsol single point of a molecule, in VASP (2 atoms): 12 s on 16 vCPUs (AMD EPYC).", "RPBE relaxation of a molecule, in VASP, 2 runs (2 atoms): 8 to 17 s each on 16 vCPUs (AMD EPYC).", "RPBE single point of a molecule, in VASP (2 atoms): 12 s on 16 vCPUs (AMD EPYC)."]}